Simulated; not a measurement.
{"formula": "Ca3WN4", "space_group": "Pnma", "property": "relaxed structure and formation energy", "method": {"name": "r²SCAN", "program": "dft", "known_error": "On compounds other than oxides and halides in our tests, it missed measured formation enthalpies by 0.06 eV per atom and volumes by 1.6% on average. Its competing phases and elements may have used any of our builds. Put on one zero, their energies agreed within 0.13 meV per atom in nine of ten, but about one magnetic run in fifty ended in another state."}, "notes": ["The values with spin–orbit coupling rest on a further run, with no atom moved. All the others leave it out.", "The hull is built from a list of measured and predicted phases of these elements, in the same method. Most of those were relaxed by a learned potential and then loosely by DFT, which in a few left the potential's cell as it was.", "In our tests the cohesive energies of 22 transition metals missed by 0.4 eV per atom on average, and a compound carries its elements' errors in proportion.", "A label such as Ca1 counts that element's sites, in the structure's order.", "The formation energy is relative to fcc Ca, bcc W and N₂ molecules.", "The gap in r²SCAN is typically 20 to 30% too narrow, by our tests."], "caution": "Some of these results are doubtful; see the notes after them.", "values": {"formation_energy_eV_per_atom": -1.273, "energy_above_hull_meV_per_atom": 0, "cohesive_energy_eV_per_atom": 5.44, "band_gap_eV": 2.77, "gap_is_direct": false, "least_direct_gap_eV": 2.79, "density_g_per_cm3": 4.83, "volume_Å3_per_atom": 15.48, "magnetic_order": "none", "formation_energy_with_spin_orbit_eV_per_atom": -1.267, "band_gap_with_spin_orbit_eV": 2.77, "least_direct_gap_with_spin_orbit_eV": 2.78, "dimensions_of_bonding": 3, "is_polar": false, "nearest_neighbours_Å": {"W–N": 1.82, "Ca–N": 2.22}, "neighbours": {"Ca1": "6 N at 2.22 to 2.85 Å [CaN₆ octahedron, uneven bonds, angles 69 to 102°]", "Ca2": "6 N (4 at 2.22 to 2.46 and 2 at 2.96 Å) [CaN₆ octahedron, uneven bonds, angles 67 to 106°]", "W": "4 N (1 at 1.82, 2 at 1.90 and 1 at 1.92 Å) [WN₄, with angles of 102, 104, 111 and 123°]", "N1": "1 W at 1.92 Å and 5 Ca (4 at 2.46 to 2.53 and 1 at 2.85 Å)", "N2": "1 W at 1.82 Å and 3 Ca at 2.22 Å", "N3": "1 W at 1.90 Å and 5 Ca at 2.43 to 2.96 Å"}, "shortest_distances_of_other_pairs_Å": {"Ca–W": 3.24, "Ca–Ca": 3.35}, "lowest_mixture_of_other_formulas": [{"formula": "Ca3W2N6", "space_group": "I4/mmm", "share_of_atoms": 0.688, "formation_energy_eV_per_atom": -1.102, "structure_is_by_analogy": true}, {"formula": "Ca3N2", "space_group": "Ia-3", "share_of_atoms": 0.312, "formation_energy_eV_per_atom": -0.953, "structure_is_from": "the Materials Project"}], "energy_above_that_mixture_meV_per_atom": -218}, "structure": {"cell": {"a": 5.357, "b": 8.753, "c": 10.567}, "sites": [["Ca", "4c", 0.2332, 0.25, -0.144], ["Ca", "8d", 0.2265, 0.4695, 0.1408], ["W", "4c", 0.1915, 0.25, 0.4445], ["N", "4c", 0.2634, 0.25, 0.6229], ["N", "4c", 0.3526, 0.25, 0.0573], ["N", "8d", 0.2233, 0.5594, 0.8712]], "relaxed_in": "r²SCAN", "before_relaxation": {"source": "a guess, made by putting other elements into a known structure and scaling its cell", "space_group": "Pnma", "cell": {"a": 7.294, "b": 8.694, "c": 7.707}, "sites": [["Ca", "4c", 0.1451, 0.25, 0.0539], ["Ca", "8d", 0.0589, 0.5449, 0.2799], ["W", "4c", 0.2128, 0.25, 0.508], ["N", "4c", 0.1929, 0.25, 0.7452], ["N", "4c", 0.4863, 0.25, 0.0821], ["N", "8d", 0.1676, 0.5769, 0.9474]]}}, "notes_on_the_results": {"notes": ["DFT reaches this structure both by itself and after a learned potential has taken the relaxation's first steps. No distortion of lower symmetry was looked for, except any that an order of spins or orbitals brings, so the crystal may be unstable against one.", "The crystal's relaxation moved far from the starting structure.", "Through its 6 N, Ca1 shares edges with 10 Ca and 1 W, and corners with 2 Ca (Ca–N–Ca 170°) and 4 W. Through its 6 N, Ca2 shares edges with 8 Ca and 2 W, and corners with 6 Ca (Ca–N–Ca 120 to 171°) and 2 W. Through its 4 N, W shares edges with 5 Ca, and corners with 8 Ca.", "Another structure of this formula, one from OQMD in space group Pmn2_1, lies 5 meV per atom below the crystal, which counts as a tie, and its volume is about 6% larger.", "No moments survive from a start with parallel spins.", "The band gap is indirect, from Γ to a point near k = (0, 0.33, 0). At their nearest, the two edges' k-points lie 0.24 Å⁻¹ apart. The least direct gap lies at a point near k = (0, 0.26, 0). Here k is in the reciprocal axes of the conventional cell."]}, "run_times": {"relaxation_and_ground_state": ["The learned potential PET-MAD, first guess at the structure, which DFT may not use (32 atoms): 13 s on 4 vCPUs (AMD EPYC).", "r²SCAN single point, 3 runs (32 atoms): from 17 s (12 k-points) to 46 s (24 k-points, spin-polarised) on 4 vCPUs (Intel Xeon), summing to 1.8 min.", "r²SCAN single point (32 atoms, 90 k-points): 8 s on 16 vCPUs (AMD EPYC).", "r²SCAN relaxation, 4 runs (32 atoms): from 5 s (12 k-points, 2 steps) to 35 s (3×3×3 k-mesh, 21 steps) on 16 vCPUs, summing to 84 s.", "r²SCAN single point with band energies, 2 runs (32 atoms, 24 k-points): 13 s (bands at 59 k-points) and 46 s (bands at 12 k-points) on 16 vCPUs.", "r²SCAN+SOC single point with band energies (32 atoms, 12 k-points, bands at 15 k-points): 26 s on 16 vCPUs (Intel Xeon).", "Together these used 55 vCPU-minutes."]}}